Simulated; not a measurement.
{"formula": "Sr2FeSnO6", "space_group": "P4/mmm", "property": "magnetic ordering temperature, exchange couplings and magnons", "method": {"name": "r²SCAN linear response, with a classical Monte Carlo", "program": "The DFT code and UppASD 6.0.2"}, "notes": ["These values belong to the calculated collinear order, which may well not be the real one, and another order would have others.", "The spins are turned slightly, with all the electrons free to relax, and the energy is mapped on E = −Σ J e·e over pairs of unit vectors, so a positive J favours parallel spins.", "The response leaves out the U with which the crystal was relaxed.", "The model leaves out anisotropy, which can hold a collinear order against a small gain.", "The Curie–Weiss temperature is much rougher than an ordering temperature, and can have the wrong sign where couplings compete.", "A coupling's neighbours are the number of such pairs that an atom of its first site has, on average.", "An element's sites are numbered as they come in the structure.", "The values leave out spin–orbit coupling.", "The remaining notes are on the crystal's structure and ground state.", "r²SCAN+U can choose the wrong magnetic order, or give one to a crystal that really has none."], "caution": "Some of these results are doubtful; see the notes after them.", "values": {"curie_temperature_K": null, "mean_field_temperature_K": null, "curie_weiss_temperature_K": 589, "model_keeps_the_order": false, "magnon_bandwidth_meV": null, "mean_spins_with_what_they_induce_μB": {"Fe": 4.0}, "chief_couplings": [{"pair": "Fe–Fe", "distance_Å": 3.98, "neighbours": 2, "J_meV": 64.0}, {"pair": "Fe–Fe", "distance_Å": 5.6, "neighbours": 4, "J_meV": 15.4}, {"pair": "Fe–Fe", "distance_Å": 6.87, "neighbours": 8, "J_meV": -0.9}, {"pair": "Fe–Fe", "distance_Å": 7.96, "neighbours": 2, "J_meV": -7.8}, {"pair": "Fe–Fe", "distance_Å": 11.95, "neighbours": 2, "J_meV": -6.1}]}, "structure": {"cell": {"a": 5.595, "c": 3.982}, "sites": [["Sr", "2e", 0, 0.5, 0.5], ["Fe", "1a", 0, 0, 0], ["Sn", "1c", 0.5, 0.5, 0], ["O", "1b", 0, 0, 0.5], ["O", "1d", 0.5, 0.5, 0.5], ["O", "4j", 0.2433, 0.2433, 0]], "relaxed_in": "r²SCAN+U (U = 2.5 eV on Fe)", "starting_structure": "a calculated one from the Alexandria database"}, "ground_state": {"method": "r²SCAN+U", "program": "dft", "energy_above_hull_meV_per_atom": 60, "magnetic_order": "ferromagnetic"}, "notes_on_the_results": {"notes": ["An oxide or a halide without a gap is often a false metal, whose couplings can be far from the real crystal's.", "In this calculation it is a metal. The moment on O1 (0.12 μB) counts as induced, and not as a spin. Induced moments are by Hirshfeld's partitioning.", "All of one atom's couplings add up to: Fe +152 meV. The model fades them out between 12 and 24 Å, and each sum is of the faded ones, though the chief couplings are given whole.", "Cooled in UppASD, the model ends in a spiral with a period of about 48 Å, 1.1 meV per spin below this order. That gain is 1.4% of the cooled state's energy. In that state the Fe–Fe pairs at 3.98 Å that are parallel in this order have a mean cosine of +0.87, and the Fe–Fe pairs at 11.95 Å that are parallel in this order have a mean cosine of 0.00.", "In a classical Monte Carlo (UppASD) the cooled state orders at 260 K, against 595 K in mean field. Since that state isn't the collinear order that was calculated, neither of its temperatures is given as a value.", "The response is on a k-mesh of 686 points, with a smearing of 0.1 eV.", "A metal's distant couplings converge slowly. In our test on 142 metals of up to 16 atoms, by the force theorem, a k-mesh 1.5 times as fine, with the couplings faded out by 36 Å, changed the mean-field temperature by a median 1%. It changed those stiffnesses and magnon speeds that we would give as values by a median 3%, and one in ten by over 14%, and it reversed the order's stability against small turns in 9 of the metals.", "The remaining notes are on the crystal's structure and ground state.", "Another structure of this formula, one from the Materials Project in space group Cmmm, lies 19 meV per atom below the crystal.", "The Fe ions lie on a symmetry axis and, by a rough count from the net moment, may have their d level partly filled, and no run started from a Jahn–Teller distortion that alternates from ion to ion. So r²SCAN+U could have missed a gap that needs such a distortion, or an order of the orbitals or charges.", "The crystal comes out as a metal with its U, which suits insulators: a U favours moments, and an order of charges or orbitals that would open a gap can be missed."]}, "run_times": {"this_property": ["r²SCAN single point (10 atoms, 175 k-points, spin-polarised, light settings): 15 s on 4 vCPUs (AMD EPYC).", "r²SCAN single point with exchange couplings (10 atoms, 686 k-points, spin-polarised): 3.2 min on 4 vCPUs (Intel Xeon).", "UppASD, classical Heisenberg Monte Carlo temperature scan with the model's ground state (1 spin and 240 couplings per cell, supercells of some thousands of spins): 5.1 min on 2 vCPUs (Intel Xeon).", "Together these used 24 vCPU-minutes."]}}